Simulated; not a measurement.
{"formula": "NiInGaF6", "space_group": "P312", "property": "effective masses", "method": {"name": "r²SCAN+U without spin–orbit coupling or phonons, as the bare bands' conductivity masses, averaged over each edge's carriers at 300 K", "program": "The DFT code and BoltzTraP2 26.3.1"}, "notes": ["A carrier's mass is the harmonic mean over directions.", "The distance to the next band is the least at one k-point, among the states within 0.1 eV of the edge.", "A density-of-states mass is that of one band with both spins which would hold as many carriers.", "Spin–orbit coupling on its heavy atoms can change the masses markedly.", "The moments are held in their order, which a real crystal may have lost at 300 K. Another order, even of nearly the same energy, can halve or double a heavy mass.", "These masses can depend strongly on the U, and with the same U two codes differed by a quarter in one of our tests. Real carriers in such a crystal may hop as small polarons, which are left out.", "Coordinates of k are in the reciprocal axes of the conventional cell.", "The remaining notes are on the crystal's structure and ground state.", "In our tests on five chlorides and bromides, the gap in r²SCAN with a U was up to 1.5 eV too narrow. We have tested no fluoride, whose gap may be several eV too narrow.", "r²SCAN+U can choose the wrong magnetic order, or give one to a crystal that really has none."], "caution": "Some of these results are doubtful; see the notes after them.", "values": {"electron_mass_mₑ": 4.2, "electron_masses_by_direction_mₑ": {"in the ab plane": 4.5, "along c": 3.6}, "electron_density_of_states_mass_mₑ": 4.2, "effective_density_of_conduction_states_at_300_K_per_cm3": 2.1e+20, "conduction_bottom_at": "near k = (0.33, 0.33, 0.33)", "distance_to_the_next_conduction_band_of_its_spin_eV": 0.09, "distance_to_the_conduction_bottom_of_the_other_spin_eV": 0.37, "hole_mass_mₑ": 1.7, "hole_masses_by_direction_mₑ": {"in the ab plane": 1.9, "along c": 1.4}, "hole_density_of_states_mass_mₑ": 1.7, "effective_density_of_valence_states_at_300_K_per_cm3": 5.4e+19, "valence_top_at": "near k = (0.33, 0.33, 0.21)", "distance_to_the_next_valence_band_of_its_spin_eV": 1.79, "distance_to_the_valence_top_of_the_other_spin_eV": 0.09}, "structure": {"cell": {"a": 5.212, "c": 6.013}, "sites": [["Ni", "1a", 0, 0, 0], ["In", "1d", "1/3", "2/3", 0.5], ["Ga", "1e", "2/3", "1/3", 0], ["F", "6l", 0.3492, 0.0475, 0.8231]], "relaxed_in": "r²SCAN+U (U = 2.4 eV on Ni)", "starting_structure": "a calculated one from the Alexandria database"}, "ground_state": {"method": "r²SCAN+U", "program": "dft", "energy_above_hull_meV_per_atom": 99, "magnetic_order": "ferromagnetic", "kind_of_order_is_decided_in_this_method": false}, "notes_on_the_results": {"notes": ["The remaining notes are on the crystal's structure and ground state.", "The lowest calculated mixture of competing phases rests on the fitted energy of Ni, with which that metal's compounds are usually off by 0.1 eV for each of its atoms, and seldom by over 0.3. Alloys and other metal-rich compounds of Ni are left out in r²SCAN+U, and one of them might lower the mixture.", "The magnetic order is undecided, since the lowest states are too close to rank with confidence.", "The gap depends on the order: in r²SCAN+U and on the same k-points, another state, with opposed spins and no net moment, has a gap that is 0.16 eV wider."], "on_the_method": {"known_error": "We have no test on magnets or on bands as narrow as its electrons', whose masses depend strongly on the functional and the U, and whose real carriers often hop as small polarons."}}, "run_times": {"this_property": ["r²SCAN+U single point with band energies, 4 runs (9 atoms, 288 k-points, spin-polarised): from 7 s (bands at 55 k-points) to 24 s (bands at 320 k-points) on 16 vCPUs (AMD EPYC), summing to 73 s.", "r²SCAN+U single point with band energies, 2 runs (9 atoms, 288 k-points, spin-polarised): 23 s (bands at 2 k-points) and 24 s (bands at 11 k-points) on 4 vCPUs (AMD EPYC).", "BoltzTraP2, band interpolation and Boltzmann transport (9 atoms, 6 bands, 278 irreducible k-points): 6 s on 4 vCPUs (Intel Xeon).", "Together these used 23 vCPU-minutes."]}}